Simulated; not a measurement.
{"formula": "InSiS3", "space_group": "C2/m", "property": "electric field gradients and quadrupole couplings", "method": {"name": "r²SCAN+rVV10", "program": "our DFT code", "known_error": "In our tests on 74 crystals, 83 quadrupole couplings of various elements lay typically 10% from the measured ones, and within 25% four times in five, though small ones can be far off."}, "notes": ["The gradients are for atoms at rest. Vzz is the tensor's principal value of largest size. A coupling is the size of eQVzz/h, for the isotope's tabulated quadrupole moment Q (Stone, IAEA, INDC(NDS)-0833, 2021). A site's number counts its element's sites in the structure's order.", "Spin–orbit coupling is left out, which can move the gradients at and beside In. In our tests it moved some heavy elements' by next to nothing, and Bi's in Bi₂Se₃ by over half.", "The remaining notes are on the crystal's structure and ground state.", "The gap in r²SCAN+rVV10 is typically 20 to 30% too narrow, by our tests."], "caution": "Some of these results are doubtful; see the notes after them.", "structure": {"cell": {"a": 11.987, "b": 3.532, "c": 10.344, "beta": 91.49}, "sites": [["In", "4i", 0.0937, 0, 0.082], ["Si", "4i", 0.3942, 0, 0.2956], ["S", "4i", 0.1464, 0, 0.5897], ["S", "4i", 0.3091, 0, 0.1141], ["S", "4i", 0.4303, 0, 0.7359]], "relaxed_in": "r²SCAN+rVV10", "starting_structure": "a calculated one from the Alexandria database"}, "values": {"sites": {"In": {"Vzz_1e21_V_per_m2": -14.6, "asymmetry": 0.1, "Vzz_axis": "towards a neighbouring In", "isotope": "115In", "quadrupole_coupling_size_MHz": 272, "highest_NQR_line_MHz": 45.4}, "Si": {"Vzz_1e21_V_per_m2": -0.83, "asymmetry": 0.17}, "S1": {"Vzz_1e21_V_per_m2": -15.6, "asymmetry": 0.88, "isotope": "33S", "quadrupole_coupling_size_MHz": 26.2, "highest_NQR_line_MHz": 14.7}, "S2": {"Vzz_1e21_V_per_m2": -11.5, "asymmetry": 0.75, "isotope": "33S", "quadrupole_coupling_size_MHz": 19.4, "highest_NQR_line_MHz": 10.5}, "S3": {"Vzz_1e21_V_per_m2": 8.58, "asymmetry": 0.3, "isotope": "33S", "quadrupole_coupling_size_MHz": 14.4, "highest_NQR_line_MHz": 7.3}}}, "ground_state": {"method": "r²SCAN+rVV10", "program": "our DFT code", "energy_above_hull_meV_per_atom": 61, "magnetic_order": "none"}, "repeats": [{"of": "a calculation of field gradients", "report": ["Electric field gradients at In, by VASP in r²SCAN+rVV10, for the crystal at rest. Vzz is the tensor's principal value of largest size, in 10²¹ V/m², and η its asymmetry. C_Q is the size of eQVzz/h, for ¹¹⁵In, which has spin 9/2 and Q = +772 mb. Every atom is held where it was in our DFT code's calculation of the field gradients.", "In: Vzz = −13.8 towards a neighbouring In and η = 0.04, so ¹¹⁵In has C_Q = 258 MHz and its highest NQR line at 43.0 MHz.", "Vzz at other sites: Si −0.83, S1 −15.1 (with η = 0.86, so of unsure sign), S2 −11.1, S3 +8.19.", "Spin–orbit coupling is left out, which can move the gradients at and beside In.", "In our tests in r²SCAN, gradients of over 10²¹ V/m² differed between the two codes by 2.5% in the median, and by 14% or more at one site in ten.", "The number of sites follows from the structure, which the repeat holds, so it isn't checked."]}], "notes_on_the_results": {"notes": ["By Löwdin's projections, In's p orbital along the axis of Vzz holds 0.65 electrons, and the two across it 0.47 each on average. These counts move charge from anions to cations, so they compare only between sites with like neighbours, and to about 0.03 electron. In our tests an imbalance of under 0.2 electron followed the gradient poorly.", "Where the asymmetry is near 1, Vzz's sign and axis say little.", "The remaining notes are on the crystal's structure and ground state.", "The crystal lies 61 meV per atom above another structure of this formula, one built by analogy with a form of InSiTe₃, in space group P-31m."]}, "run_times": {"this_property": ["Our DFT code, r²SCAN+rVV10 single point with electric field gradients (10 atoms, 192 k-points): 8 s on 16 vCPUs (Intel Xeon).", "Our DFT code, r²SCAN+rVV10 single point (10 atoms, 192 k-points): 9 s on 16 vCPUs (AMD EPYC).", "Together these used 4.5 vCPU-minutes."]}}